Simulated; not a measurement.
{"formula": "C14H9ClN2O2", "space_group": "P2_1", "property": "electric field gradients and quadrupole couplings", "method": {"name": "r²SCAN+rVV10", "program": "dft", "known_error": "In our tests on 74 crystals, 83 quadrupole couplings of various elements lay typically 10% from the measured ones, and within 25% four times in five, though small ones can be far off."}, "notes": ["The gradients are for atoms at rest. Vzz is the tensor's principal value of largest size. A coupling is the size of eQVzz/h, for the isotope's tabulated quadrupole moment Q (Stone, IAEA, INDC(NDS)-0833, 2021). A site's number counts its element's sites in the structure's order.", "Our tests had no ²H, and no ¹⁴N in a molecule. Where water or a CH₃, NH₃ or NH₄ group turns, a measured coupling is an average, and can be far smaller.", "The remaining notes are on the crystal's structure and ground state.", "In a crystal of molecules, the gap in r²SCAN+rVV10 was typically 35 to 45% narrower than by G₀W₀ in our tests."], "caution": "Some of these results are doubtful; see the notes after them.", "values": {"sites": {"C1": {"Vzz_1e21_V_per_m2": 3.09, "asymmetry": 0.1}, "C2": {"Vzz_1e21_V_per_m2": -3.29, "asymmetry": 0.06}, "C3": {"Vzz_1e21_V_per_m2": 2.38, "asymmetry": 0.08}, "C4": {"Vzz_1e21_V_per_m2": -2.31, "asymmetry": 0.85}, "C5": {"Vzz_1e21_V_per_m2": -1.22, "asymmetry": 0.28}, "C6": {"Vzz_1e21_V_per_m2": 3.2, "asymmetry": 0.29}, "C7": {"Vzz_1e21_V_per_m2": 2.62, "asymmetry": 0.24}, "C8": {"Vzz_1e21_V_per_m2": 1.89, "asymmetry": 0.94}, "C9": {"Vzz_1e21_V_per_m2": 3.52, "asymmetry": 0.02}, "C10": {"Vzz_1e21_V_per_m2": -3.44, "asymmetry": 0.23}, "C11": {"Vzz_1e21_V_per_m2": -3.68, "asymmetry": 0.49}, "C12": {"Vzz_1e21_V_per_m2": 1.99, "asymmetry": 0.38}, "C13": {"Vzz_1e21_V_per_m2": 3.13, "asymmetry": 0.09}, "C14": {"Vzz_1e21_V_per_m2": 2.69, "asymmetry": 0.26}, "H1": {"Vzz_1e21_V_per_m2": 2.85, "asymmetry": 0.06, "isotope": "2H", "quadrupole_coupling_size_MHz": 0.197, "highest_NQR_line_MHz": 0.151}, "H2": {"Vzz_1e21_V_per_m2": 2.82, "asymmetry": 0.05, "isotope": "2H", "quadrupole_coupling_size_MHz": 0.195, "highest_NQR_line_MHz": 0.149}, "H3": {"Vzz_1e21_V_per_m2": 2.86, "asymmetry": 0.07, "isotope": "2H", "quadrupole_coupling_size_MHz": 0.198, "highest_NQR_line_MHz": 0.152}, "H4": {"Vzz_1e21_V_per_m2": 2.88, "asymmetry": 0.05, "isotope": "2H", "quadrupole_coupling_size_MHz": 0.199, "highest_NQR_line_MHz": 0.152}, "H5": {"Vzz_1e21_V_per_m2": 2.86, "asymmetry": 0.08, "isotope": "2H", "quadrupole_coupling_size_MHz": 0.197, "highest_NQR_line_MHz": 0.152}, "H6": {"Vzz_1e21_V_per_m2": 2.99, "asymmetry": 0.19, "isotope": "2H", "quadrupole_coupling_size_MHz": 0.206, "highest_NQR_line_MHz": 0.165}, "H7": {"Vzz_1e21_V_per_m2": 2.9, "asymmetry": 0.06, "isotope": "2H", "quadrupole_coupling_size_MHz": 0.2, "highest_NQR_line_MHz": 0.153}, "H8": {"Vzz_1e21_V_per_m2": 2.89, "asymmetry": 0.06, "isotope": "2H", "quadrupole_coupling_size_MHz": 0.199, "highest_NQR_line_MHz": 0.153}, "H9": {"Vzz_1e21_V_per_m2": 2.92, "asymmetry": 0.07, "isotope": "2H", "quadrupole_coupling_size_MHz": 0.201, "highest_NQR_line_MHz": 0.155}, "O1": {"Vzz_1e21_V_per_m2": 16.9, "asymmetry": 0.29, "isotope": "17O", "quadrupole_coupling_size_MHz": 10.5, "highest_NQR_line_MHz": 3.09}, "O2": {"Vzz_1e21_V_per_m2": 14.4, "asymmetry": 0.56, "isotope": "17O", "quadrupole_coupling_size_MHz": 8.89, "highest_NQR_line_MHz": 2.53}, "N1": {"Vzz_1e21_V_per_m2": 12.5, "asymmetry": 0.59, "isotope": "14N", "quadrupole_coupling_size_MHz": 6.18, "highest_NQR_line_MHz": 5.56}, "N2": {"Vzz_1e21_V_per_m2": -6.48, "asymmetry": 0.41, "isotope": "14N", "quadrupole_coupling_size_MHz": 3.2, "highest_NQR_line_MHz": 2.73}, "Cl": {"Vzz_1e21_V_per_m2": 34.9, "asymmetry": 0.13, "Vzz_axis": "towards a neighbouring C", "isotope": "35Cl", "quadrupole_coupling_size_MHz": 68.9, "highest_NQR_line_MHz": 34.5}}}, "structure": {"cell": {"a": 6.236, "b": 4.945, "c": 18.701, "beta": 97.1}, "sites": [["C", "2a", 0, -0.0277, 0.1201], ["C", "2a", 0.0292, 0.6164, 0.2954], ["C", "2a", 0.0452, 0.7008, 0.5836], ["C", "2a", 0.0455, 0.3038, 0.2202], ["C", "2a", 0.073, 0.8243, 0.3488], ["C", "2a", 0.0902, 0.5, 0.6346], ["C", "2a", 0.0817, 0.7714, 0.0795], ["C", "2a", 0.1321, 0.0954, 0.1769], ["C", "2a", 0.1644, 0.2248, 0.452], ["C", "2a", 0.2857, 0.8528, 0.3842], ["C", "2a", 0.2974, 0.6963, 0.0957], ["C", "2a", 0.3281, 0.0541, 0.4364], ["C", "2a", 0.3484, 0.0184, 0.1917], ["C", "2a", 0.4316, 0.8183, 0.1511], ["H", "2a", -0.0202, 0.6752, 0.0356], ["H", "2a", 0.1663, 0.537, 0.8928], ["H", "2a", 0.1706, 0.8391, 0.5715], ["H", "2a", 0.199, 0.3802, 0.4926], ["H", "2a", 0.252, 0.4741, 0.6622], ["H", "2a", 0.3942, 0.5674, 0.3305], ["H", "2a", 0.402, 0.2551, 0.8375], ["H", "2a", 0.4526, 0.1175, 0.2344], ["H", "2a", 0.4908, 0.0751, 0.4638], ["O", "2a", 0.1728, 0.0728, 0.7357], ["O", "2a", 0.4488, 0.6929, 0.3698], ["N", "2a", 0.1613, 0.8631, 0.786], ["N", "2a", 0.1699, 0.4555, 0.2708], ["Cl", "2a", 0.402, 0.4448, 0.0455]], "relaxed_in": "r²SCAN+rVV10", "starting_structure": "a measured one from the Crystallography Open Database"}, "ground_state": {"method": "r²SCAN+rVV10", "program": "dft", "energy_above_hull_meV_per_atom": 320, "magnetic_order": "none"}, "notes_on_the_results": {"notes": ["Among the atoms of Cl, Vzz lies along 2 different directions.", "By Löwdin's projections, Cl's p orbital along the axis of Vzz holds 1.27 electrons, and the two across it 1.93 each on average. These counts move charge from anions to cations, so they compare only between sites with like neighbours, and to about 0.03 electron. In our tests such counts followed large changes of a gradient, but not always those of about 10%.", "Where the asymmetry is near 1, Vzz's sign and axis say little.", "The remaining notes are on the crystal's structure and ground state.", "Its volume ends 7% smaller than in the measured structure from which it began. The calculation leaves out thermal and zero-point expansion."]}, "run_times": {"this_property": ["r²SCAN+rVV10 single point with electric field gradients (56 atoms, 72 k-points): 42 s on 16 vCPUs (Intel Xeon).", "r²SCAN+rVV10 single point (56 atoms, 72 k-points): 85 s on 16 vCPUs (Intel Xeon).", "Together these used 34 vCPU-minutes."]}}